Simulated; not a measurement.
{"formula": "NaNbO2F2", "space_group": "P2_1/c", "property": "lattice thermal conductivity", "of": {"temperature_K": 300}, "method": {"name": "the phonons' Boltzmann equation with three-phonon, four-phonon and isotope scattering, and wave-like tunnelling between branches, on forces from r²SCAN", "program": "The DFT code, phono3py 4.13 and FourPhonon 1.3, with our own scripts for the force constants", "known_error": "In our test of r²SCAN near 300 K on 7 crystals with such strongly damped phonons, it was typically a factor of 1.4 from the measured value, and mostly too low."}, "notes": ["The crystal is taken as perfectly ordered, and any mixing of its elements on one kind of site, as in a solid solution, would usually lower the conductivity, and greatly if their masses differ widely.", "The conductivity is a mean over directions, for the perfect lattice as it is at 0 K, whether or not that survives to this temperature.", "The force constants were fitted to the forces in 70 randomly displaced supercells, with Born charges found by perturbation theory with r²SCAN.", "The strongest bonds set the cubic forces' share, which says little of a loosely held atom.", "The carriers' medians are weighted by the heat that each mode carries, and that of the free path needn't be the product of the other two. These medians follow whichever modes still carry the heat, so more scattering can raise them.", "The carriers' speed along a direction is only its part that way, and the figures that name no direction are of the mean.", "Branches are counted from the lowest at each wavevector.", "The phonons' mesh has 225 wavevectors, and a listed mode's share of the heat is that of all its equivalent wavevectors together. The modes nearest Γ also stand for the longer waves that the mesh misses, so their shares, and those of the lowest frequencies, depend on the mesh.", "Tunnelling between branches is in the conductivity, and is left out of the shares of the heat and of the medians.", "An element's sites are numbered in the order in which the structure lists them.", "Wavevectors q are in the reciprocal axes of the conventional cell.", "The remaining notes are on the crystal's structure and ground state.", "In a wide-gap oxide of Ti, V, Nb, Ta, Mo or W, the gap in r²SCAN is typically 0 to 15% below the measured edge of absorption, by our tests."], "caution": "Some of these results are doubtful; see the notes after them.", "values": {"conductivity_W_per_m_K": 2.2, "conductivity_by_axis_W_per_m_K": {"a": 1.3, "b": 2.4, "c": 2.9}, "principal_conductivities_W_per_m_K": [1.2, 2.4, 2.9], "isotopically_pure_conductivity_W_per_m_K": 2.2, "conductivity_in_100_nm_grains_W_per_m_K": 2.0, "conductivity_by_axis_within_one_100_nm_grain_W_per_m_K": {"a": 1.1, "b": 2.2, "c": 2.6}, "frequency_below_which_heat_is_carried_in_100_nm_grains_cm-1": {"50%": 64, "90%": 607}, "percent_of_heat_by_the_lowest_three_branches_in_100_nm_grains": 54, "lattice_thermal_diffusivity_mm2_per_s": 0.86, "isochoric_heat_capacity_MJ_per_m3_K": 2.53, "heat_carriers": {"median_free_path_nm": 7.1, "median_speed_km_per_s": 2.3, "median_lifetime_ps": 3.1, "percent_of_heat_capacity_that_carries_half_the_heat": 1.5}, "heat_carriers_along_the_best_direction": {"median_speed_km_per_s": 2.3, "median_lifetime_ps": 3.1, "percent_of_heat_capacity_that_carries_half_the_heat": 0.64}, "heat_carriers_along_the_worst_direction": {"median_speed_km_per_s": 1.6, "median_lifetime_ps": 4.4, "percent_of_heat_capacity_that_carries_half_the_heat": 0.3}, "frequency_below_which_heat_is_carried_cm-1": {"50%": 58, "90%": 529}, "percent_of_heat_by_frequency_cm-1": {"0 to 100": 67, "100 to 200": 15, "200 to 300": 4, "300 to 400": 2, "400 to 500": 2, "500 to 600": 2, "600 to 700": 3, "700 to 800": 2, "over 800": 4}, "percent_of_heat_by_branch": {"1": 20, "2": 20, "3": 19, "4": 3, "5": 2, "6": 1, "7 to 72": 35}, "modes_that_carry_the_most_heat": [{"branch": 1, "at": "q = (0, 0, 1/5)", "equivalent_wavevectors": 2, "frequency_cm-1": 22, "speed_km_per_s": 2.5, "lifetime_ps": 28, "percent_of_heat": 2.5}, {"branch": 2, "at": "q = (1/5, 0, 0)", "equivalent_wavevectors": 2, "frequency_cm-1": 21, "speed_km_per_s": 2.3, "lifetime_ps": 31, "percent_of_heat": 2.3}, {"branch": 3, "at": "q = (0, 1/9, 0)", "equivalent_wavevectors": 2, "frequency_cm-1": 35, "speed_km_per_s": 4.9, "lifetime_ps": 9.2, "percent_of_heat": 2.3}, {"branch": 3, "at": "q = (0, 0, 1/5)", "equivalent_wavevectors": 2, "frequency_cm-1": 49, "speed_km_per_s": 5.6, "lifetime_ps": 4.7, "percent_of_heat": 2.2}, {"branch": 2, "at": "q = (0, 1/9, 1/5)", "equivalent_wavevectors": 4, "frequency_cm-1": 38, "speed_km_per_s": 3.1, "lifetime_ps": 9.0, "percent_of_heat": 2.1}, {"branch": 2, "at": "q = (0, 1/9, 0)", "equivalent_wavevectors": 2, "frequency_cm-1": 22, "speed_km_per_s": 3.2, "lifetime_ps": 18, "percent_of_heat": 1.9}, {"branch": 2, "at": "q = (1/5, 1/9, 0)", "equivalent_wavevectors": 4, "frequency_cm-1": 29, "speed_km_per_s": 2.7, "lifetime_ps": 11, "percent_of_heat": 1.9}, {"branch": 3, "at": "q = (1/5, 0, −1/5)", "equivalent_wavevectors": 2, "frequency_cm-1": 52, "speed_km_per_s": 5.0, "lifetime_ps": 5.3, "percent_of_heat": 1.8}], "heat_capacity_weighted_anharmonic_linewidth_percent_of_frequency": 4.3, "cubic_forces_at_classical_thermal_displacements_percent_of_harmonic": 17, "four_phonon_percent_of_heat_carrying_phonons_scattering": 14, "tunnelling_percent_of_conductivity": 26}, "structure": {"cell": {"a": 7.939, "b": 5.383, "c": 7.599, "beta": 101.64}, "sites": [["Na", "4e", 0.1444, 0.2239, 0.3748], ["Nb", "4e", 0.3447, 0.7309, 0.1789], ["O", "4e", 0.3224, 0.648, 0.9435], ["O", "4e", 0.4549, 0.0671, 0.7906], ["F", "4e", 0.1198, 0.5576, 0.1886], ["F", "4e", 0.1903, 0.0267, 0.1176]], "relaxed_in": "r²SCAN", "starting_structure": "a calculated one from the Materials Project"}, "ground_state": {"method": "r²SCAN", "program": "dft", "energy_above_hull_meV_per_atom": 0, "magnetic_order": "none"}, "notes_on_the_results": {"notes": ["The direction of the lowest principal value lies 2° from the normal to b and c.", "The conductivity would be 13% higher without four-phonon scattering, and 1% lower in the relaxation-time approximation.", "Our own correction for the longest sound waves, which phono3py's mesh samples poorly, gives 10% of the conductivity.", "The grains' walls are taken to scatter every phonon. The conductivity in grains includes 0.56 W/(m K) of tunnelling, which was calculated again with the walls' scattering added to the modes' widths. The values by axis within one grain include tunnelling.", "Tunnelling isn't calculated again for the mean values without four-phonon scattering and with one isotope of each element, but is held at 0.56 W/(m K).", "By the fitted force constants, the lowest optical mode at Γ is 54 cm⁻¹, with 41% of its kinetic energy on F (23% on F2 and 18% on F1), 37% on Na and 15% on Nb; and the lowest mode of the waves that double the cell, at q = (1/2, 0, 0), is 20 cm⁻¹, moving the atoms mostly along b, with 52% of its kinetic energy on Nb, 19% on O (10% on O2), 17% on F (10% on F2) and 12% on Na. Under 40 cm⁻¹ the fit can be off by tens of cm⁻¹, and can hide a weak instability. A mode can be low because its atoms are heavy, so these shares needn't show which atom is held most loosely.", "At 300 K its phonons are strongly damped. Heat then also shifts their frequencies, which is left out, and can change the value by a third or more.", "A separate calculation of its harmonic spectrum, by frozen waves, found no imaginary mode at its own wavevectors."]}, "run_times": {"this_property": ["Drawing of randomly displaced supercells: 3 s on 4 vCPUs (Intel Xeon).", "r²SCAN single point, 74 runs: from 7 s (72 atoms, 4 k-points) to 31 s (120 atoms, 2×2×2 k-mesh) on 16 vCPUs (AMD EPYC), summing to 16 min.", "r²SCAN DFPT permittivity and Born charges with their ground state (24 atoms, 32 k-points, further k-points of its own for the field's response): 20 s on 16 vCPUs (AMD EPYC).", "phono3py and FourPhonon, phonon Boltzmann transport with three-phonon scattering and randomly sampled four-phonon processes, after a fit of force constants to given forces (24 atoms, 225 three-phonon q-points): 7.3 min on 16 vCPUs (AMD EPYC).", "Together these used 6.4 vCPU-hours."]}}